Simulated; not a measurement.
{"formula": "BaCuPuTe4", "space_group": "P2_1/m", "property": "Bader charges", "method": {"name": "r²SCAN+rVV10, with Bader's analysis of the density", "program": "our DFT code", "known_error": "In our tests on over 100 crystals, our DFT code's and VASP's mean charges of an element differed by 0.01 e in the median, and by about 0.3 e at most, in perchlorates, where our DFT code's match a calculation with all the electrons."}, "notes": ["Sites are numbered by element in the order of the structure's list, and are given only where an element's atoms differ by 0.05 e or more.", "A Bader charge is not an oxidation state: in a salt it's usually smaller, and in an alloy it also counts how the atoms share the space.", "Our own script averages the atoms' charges, and gives any maximum of the density on a bond between two like atoms of a non-metal or metalloid to those atoms.", "Electrons between the atoms, as in an electride, count as an atom's unless the density has a maximum there.", "The values leave out spin–orbit coupling.", "The remaining notes are on the crystal's structure and ground state.", "A partly filled 5f shell has several states in r²SCAN, and a calculation can end in one that is up to 0.1 eV per atom above the lowest, with another gap and another ranking of the magnetic orders. In our tests, r²SCAN's volumes for metals with moments on plutonium ran from 6% too small to 10% too large.", "The ground state's moments on plutonium are the spins alone, without the orbital moments that spin–orbit coupling brings. The real moments on plutonium, and their order, may be quite different, and in many such metals they vanish.", "DFT can miss strong correlation in the 5f bands of plutonium, so the real states at the Fermi level may be quite different.", "r²SCAN+rVV10 can give a metal moments that are too large, or that the real one lacks, and can choose the wrong order."], "caution": "The crystal's structure or ground state is in some doubt; see the notes after the results.", "structure": {"cell": {"a": 7.646, "b": 6.295, "c": 9.473, "beta": 107.64}, "sites": [["Ba", "2e", 0.247, 0.25, 0.0638], ["Cu", "2e", 0.7345, 0.25, 0.6825], ["Pu", "2e", 0.2782, 0.25, 0.5641], ["Te", "2e", 0.5695, 0.25, 0.8756], ["Te", "2e", 0.5843, 0.25, 0.405], ["Te", "4f", 0.0141, 0.505, 0.7203]], "relaxed_in": "r²SCAN+rVV10", "starting_structure": "a calculated one from the Alexandria database"}, "values": {"mean_charges_e": {"Ba": 1.39, "Cu": 0.15, "Pu": 1.59, "Te": -0.78}, "charges_of_unlike_sites_e": {"Te1": -0.96, "Te2": -0.87, "Te3": -0.65}, "mean_basin_volumes_Å3": {"Ba": 27.9, "Cu": 15.3, "Pu": 22.3, "Te": 38.0}}, "ground_state": {"method": "r²SCAN+rVV10", "program": "our DFT code", "energy_above_hull_meV_per_atom": 29, "magnetic_order": "antiferromagnetic", "kind_of_order_is_decided_in_this_method": false}, "notes_on_the_results": {"notes": ["The remaining notes are on the crystal's structure and ground state.", "The magnetic order is undecided, since the lowest states are too close to rank with confidence."]}, "run_times": {"this_property": ["Our DFT code, r²SCAN+rVV10 single point with Bader charges (28 atoms, 100 k-points, spin-polarised): 24 min on 16 vCPUs (Intel Xeon)."]}}